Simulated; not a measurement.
{"formula": "Ru2RhGa3", "space_group": "Cmmm", "property": "optical response and colour of a metal", "method": {"name": "r²SCAN", "program": "dft", "known_error": "In our tests on 21 metals, its reflectance near 633 nm missed the measured one by 4 percentage points in the median, but by 19 to 28 in copper, TiN and AuAl₂, and in an earlier test by 38 in VN."}, "notes": ["The spectrum is that of independent particles, without local fields or spin–orbit coupling. The free electrons' damping isn't calculated, but taken as 0.1 eV. The transitions between bands are smeared by 0.1 eV, and their lifetimes, which would smooth peaks and dips, are left out.", "A reflectance is a flat surface's at normal incidence, and the colour is that of its mirror reflection in daylight. They and ε are means over polarisations. The film is free-standing and has that mean ε, and the sunlight is AM1.5G. The sphere is far smaller than the wavelength, and a value for a range is a mean over photon energy. The dip is the lowest clear local minimum from 390 to 750 nm, and its place is only rough.", "The lowest plasmon is taken as the first energy at which ε₁ rises through zero with an ε₂ under 2, or under 5 if that zero is sharp. The strongest peak of energy loss can lie far higher. Over 8 eV ε₁ often grazes zero, so the plasmon can be many eV wide, and another zero could have counted. Its energy hasn't been tested against measurement."], "values": {"unscreened_plasma_energy_of_free_electrons_eV": 6.01, "least_unscreened_plasma_energy_over_polarisations_eV": 5.57, "polarisation_of_plasmon_and_onset": "along c", "lowest_plasmon_eV": 19.7, "interband_onset_eV": null, "reflectance_percent": {"450 nm": 43, "550 nm": 41, "633 nm": 35, "650 nm": 35}, "permittivity_at_633_nm": {"ε1": 3.7, "ε2": 9.2}, "dip_in_reflectance": {"wavelength_nm": 650, "reflectance_percent": 35}, "interband_ε2": {"0.5 eV": 45, "0.75 eV": 20, "1 eV": 13, "1.25 eV": 8.8, "1.5 eV": 7.0, "2 eV": 9.1, "3 eV": 11, "5 eV": 5.8}, "colour_CIELAB": {"L*": 70, "a*": -5, "b*": -3, "C*": 6}, "sunlight_absorbed_by_an_opaque_piece_percent": 43, "daylight_through_a_10_nm_film_percent": 35, "width_of_hyperbolic_range_eV": 0.0, "absorption_of_a_small_sphere_in_water_um2_per_um3": {"400 to 700 nm": 17, "700 to 1350 nm": 10}, "mean_interband_ε2_from_800_to_2500_nm": 16}, "structure": {"cell": {"a": 4.233, "b": 12.702, "c": 3.006}, "sites": [["Ru", "4i", 0, 0.3358, 0], ["Rh", "2a", 0, 0, 0], ["Ga", "2c", 0.5, 0, 0.5], ["Ga", "4j", 0, 0.1691, 0.5]], "relaxed_in": "r²SCAN", "starting_structure": "a guess, made by putting other elements into another crystal's structure, and relaxing or resizing it with learned potentials"}, "ground_state": {"method": "r²SCAN", "program": "dft", "energy_above_hull_meV_per_atom": 2, "magnetic_order": "none"}, "notes_on_the_results": {"notes": ["The free electrons' plasma energy is 6.01 eV (6.1 along a, 5.6 along b and 6.3 along c). The plasmon is given for light polarised along c, where the crystal conducts best. That polarisation's ε₁ first rises through zero at 1.69 eV, but with an ε₂ of 9.2 that is too damped to count as a plasmon. The lowest zero that is sharp, or has little loss, is the plasmon at 19.70 eV.", "Up to 8 eV, the mean ε₂ of the transitions between bands has a local peak of 14 at 2.5 eV. For light polarised along c, the ε₂ of the transitions between bands is already over 1 at 0.3 eV, the lowest energy that is looked at, so no onset is given. A clear window, in which it stays under 1 just above the plasmon, is looked for only where the plasmon lies under 5 eV.", "At 633 nm, depending on the polarisation, it reflects 35% along a, 35% along b and 37% along c, a contrast of 2 points.", "Between 0.5 and 5 eV, a small sphere of it in water absorbs with its most prominent peak at 4.98 eV, where its cross-section for each volume is 59 μm² per μm³ and ε is 0.59 + 5.7i for the polarisation that absorbs most. The sphere's plasmon needs ε₁ near −3.5 and a small ε₂.", "From 3.92 eV to 4.25 eV, ε₁ is negative for one polarisation and positive for another, and that is the widest of several such stretches. But to count as hyperbolic it has to be larger in size than ε₂ in both, and no such range is 0.05 eV wide. Within that stretch it comes nearest at 4.19 eV, where ε is −0.12 + 9.8i along a, −0.39 + 9.8i along b and 0.46 + 11i along c."]}, "run_times": {"this_property": ["r²SCAN single point with independent-particle optics (6 atoms, 756 k-points, 378-point k-mesh for the optics, 86 bands, k·p interpolation between the k-points): 90 s on 4 vCPUs (AMD EPYC)."]}}